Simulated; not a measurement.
{"formula": "Ag5Br2F5", "space_group": "P-1", "property": "refractive index and optical absorption", "method": {"name": "r²SCAN by independent particles, moved to HSE06's gap, without excitons, local fields, phonons or spin–orbit coupling", "program": "dft", "known_error": "We have no test on magnets, and in our tests on 54 other crystals with direct gaps over 1.2 eV, it missed the refractive index measured below the gap by 3% on average."}, "notes": ["The onsets share the error of HSE06's gap. We have no test on such magnets, and in our tests on 44 magnetic insulators of 3d metals HSE06 missed the measured gap by 0.7 eV on average.", "The remaining notes are on the crystal's structure and ground state.", "r²SCAN can choose the wrong magnetic order, or give one to a crystal that really has none."], "caution": "Some of these results are doubtful; see the notes after them.", "structure": {"cell": {"a": 3.681, "b": 5.66, "c": 10.65, "alpha": 102.78, "beta": 100.78, "gamma": 82.27}, "sites": [["Ag", "1a", 0, 0, 0], ["Ag", "2i", 0.1828, 0.4741, 0.8276], ["Ag", "2i", 0.3141, 0.2358, 0.4396], ["Br", "2i", 0.2516, 0.9046, 0.2267], ["F", "1b", 0, 0, 0.5], ["F", "2i", 0.3307, 0.3094, 0.0552], ["F", "2i", 0.328, 0.5352, 0.6196]], "relaxed_in": "r²SCAN", "starting_structure": "a calculated one from the Alexandria database"}, "values": {"refractive_index_at_long_wavelengths": 4.2, "electronic_permittivity": 19.1, "refractive_index_at_589_nm": 1.21, "refractive_index_at_589_nm_by_polarisation": {"at 41° from b": 0.89, "at 30° from c": 0.93, "at 46° from a": 1.87}, "birefringence_at_long_wavelengths": 2.747, "birefringence_at_589_nm": 0.974, "abbe_number": null, "onset_of_direct_absorption_at_1_per_μm_eV": 0.56, "onset_above_band_gap_eV": 0.01, "onset_of_direct_absorption_at_10_per_μm_eV": 0.62, "direct_absorption_at_589_nm_per_μm": 23, "efficiency_of_an_ideal_solar_cell_0.5_μm_thick_by_direct_absorption_percent": 17.1}, "ground_state": {"method": "r²SCAN", "program": "dft", "energy_above_hull_meV_per_atom": 29, "magnetic_order": "antiferromagnetic"}, "notes_on_the_results": {"notes": ["Every transition is moved up by 0.39 eV, which makes the least direct gap 0.56 eV, as in HSE06. That is also its band gap, to within 0.02 eV.", "The transition across r²SCAN's least direct gap is forbidden or nearly so: its Kane energy 2|p|²/m is under 0.01 eV. No transition at that point up to 3.0 eV higher has a mean Kane energy of 1 eV. But absorption is strong just above that gap, so the transition across the least direct gap doesn't describe the edge.", "The polarisations' onsets lie close together: their spread, from where one reaches 1 per μm to where all do, is 0.03 eV.", "Up to 8 eV, the mean ε₂, smoothed by 0.1 eV, has a peak of 39 at 0.7 eV.", "Light of 589 nm lies above the direct gap, so the index there is the real part of a complex one, which we haven't tested and which can change fast with the wavelength. The mean index rises by 0.2095 from 656 to 486 nm, for an Abbe number of 1.0, which doesn't count, since the crystal absorbs at or near those wavelengths.", "The mean indices, the absorption, its onsets and the efficiency are from n and k averaged over the three principal polarisations, whose permittivities are the eigenvalues of the complex tensor. The electronic permittivity is the mean of those eigenvalues in the static limit, and so needn't be the mean index squared. At 589 nm the three polarisations have indices of 0.59, 1.18 and 1.85, and coefficients 4πk/λ of 28, 35 and 5.2 per μm. The principal polarisations aren't all linear here, so their indices differ from those of linear ones, which give the birefringence. Where the polarisations differ much, a real film or powder can be far from their mean, depending on its grains' size and orientation. Strong transitions at lower photon energies push at least one polarisation's ε₁ near or below zero there. Local fields and those transitions' lifetimes would move and weaken that resonance, so the values at this wavelength are only rough.", "Sunlight (AM1.5G) offers 64.7 mA/cm² above the band gap of 0.55 eV, of which a film 500 nm thick on a mirror, with no reflection at its front, absorbs 64.2. With only the radiative loss of a perfect absorber with that gap, a film's efficiency would be 17.1%. That is as uncertain as the absorption near the edge.", "The shift exceeds the gap that it corrects, so the strength of the absorption near the edge is uncertain. Where that absorption is strong, the index is uncertain too, even at long wavelengths. In a magnet one shift for all transitions is crude, and those within an ion's own shell, which colour many such crystals, are missing.", "The remaining notes are on the crystal's structure and ground state.", "The crystal's relaxation moved far from the starting structure.", "In r²SCAN, a gap as narrow as this crystal's is often half the real one, or less."]}, "run_times": {"this_property": ["HSE06 single point with band energies, 2 runs (24 atoms, 20 k-points, spin-polarised): 2.3 min (bands at 7 k-points) and 2.6 min (bands at 12 k-points) on 16 vCPUs (Intel Xeon).", "PBEsol+U single point (24 atoms, 8 k-points, spin-polarised): 19 s on 4 vCPUs (Intel Xeon).", "HSE06 single point (24 atoms, 20 k-points, spin-polarised): 76 s on 16 vCPUs (Intel Xeon).", "r²SCAN single point with independent-particle optics (24 atoms, 224 k-points, 112-point k-mesh for the optics, 229 bands, k·p interpolation between the k-points, spin-polarised): 6.9 min on 16 vCPUs (Intel Xeon).", "r²SCAN single point with independent-particle optics (24 atoms, 224 k-points, 1 k-point for the optics, 29 empty bands, spin-polarised): 2.4 min on 16 vCPUs (Intel Xeon).", "Together these used 4.2 vCPU-hours."]}}